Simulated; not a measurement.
{"formula": "Zr6Fe23", "space_group": "Fm-3m", "property": "surface energy and work function", "of": {"face": "(1 1 1)", "terminations": ["Fe, with 3 Fe at 0.92 Å beneath it as cut", "3 Fe, with 3 Zr at 0.21 Å beneath it as cut"]}, "method": {"name": "r²SCAN on a slab", "program": "dft", "known_error": "In our r²SCAN tests on four faces of Fe and Ni, work functions were 0.25 to 1.0 eV too low, and Fe's mean surface energy matched measurement; other magnets' are untested."}, "notes": ["The slab was started in the crystal's magnetic order, and no other was tried at the face.", "The surface stress is rough: in our test on one face of a metal, it went from 0.8 to 1.9 N/m with the mesh and the thickness.", "The moments are sizes, for each element's outermost atoms, however deep those lie. Each is within a sphere whose radius is about 0.4 of its atom's shortest bond, so a change in that bond at the face changes the value by that alone.", "The cut breaks 26.8 Fe–Fe (2.40 to 2.86 Å), 25.1 Zr–Fe (2.87 to 2.99 Å) and 10.0 Zr–Zr (3.40 Å) bonds per nm², for the two new faces together.", "The slab's two sides differ, so its energy and stress are their means, and any pair of numbers is in the order of the terminations.", "The slab is bare and stoichiometric. A learned potential (PET-OMat) chose its cut and starting positions, from which r²SCAN relaxed it, with its middle held. A reconstruction may have been missed, and no other thickness was tried.", "The remaining notes are on the crystal's structure and ground state.", "r²SCAN puts the magnetic metals Cr, Fe and Co too low in energy beside many of their compounds, so one that has been made can seem unstable, most of all where that element is among its competing phases.", "r²SCAN can give a metal moments that are too large, or that the real one lacks, and can choose the wrong order."], "structure": {"cell": {"a": 11.749}, "sites": [["Zr", "24e", 0.2956, 0, 0], ["Fe", "4a", 0, 0, 0], ["Fe", "24d", 0, 0.25, 0.25], ["Fe", "32f", 0.1215, 0.1215, 0.1215], ["Fe", "32f", 0.3267, 0.3267, 0.3267]], "relaxed_in": "r²SCAN", "starting_structure": "a calculated one from the Materials Project", "slab": {"atoms": 58, "thickness_A": 13.6, "surface_cell": {"a": 8.31, "b": 8.31, "gamma": 120.0}}}, "values": {"mean_surface_energy_J_per_m2": 2.34, "work_function_eV": [3.82, 3.85], "mean_tensile_surface_stress_averaged_over_directions_N_per_m": 2.0, "outer_atoms_move_out_from_slab_middle_A": [{"Fe": -0.22}, {"Fe": 0.07}], "moment_within_spheres_of_topmost_atoms_μB": [{"Fe": 2.92, "Zr": 0.7}, {"Fe": 3.02, "Zr": 0.66}], "their_moment_within_spheres_in_the_crystal_μB": [{"Fe": 2.81, "Zr": 0.66}, {"Fe": 2.59, "Zr": 0.66}]}, "ground_state": {"method": "r²SCAN", "program": "dft", "energy_above_hull_meV_per_atom": 5, "magnetic_order": "ferrimagnetic"}, "notes_on_the_results": {"notes": ["Another cut of this face gives 2.33 J/m², as the mean of its two sides."]}, "run_times": {"this_property": ["The learned potential PET-OMat, first guess at the structure, which DFT may not use (29 atoms): 13 s on 4 vCPUs (Intel Xeon).", "The learned potential PET-OMat, screening and relaxations of candidate slabs, 3 runs (at most 96 atoms): from 64 s (1 face) to 79 s (4 faces) on 16 vCPUs, summing to 3.5 min.", "r²SCAN relaxation in a fixed cell (58 atoms, 25 k-points, spin-polarised, cell with vacuum, 5 steps): 8 s on one H100 GPU.", "r²SCAN relaxation in a fixed cell, 4 runs (spin-polarised, cell with vacuum): from 2.5 min (58 atoms, 25 k-points, 5 steps) to 18 min (87 atoms, 20 k-points, 6 steps) on 16 vCPUs, summing to 28 min.", "r²SCAN single point, 2 runs (spin-polarised): 4.2 min (29 atoms, 490 k-points) and 10 min (58 atoms, 49 k-points, cell with vacuum) on 4 vCPUs.", "r²SCAN single point, 2 runs (29 atoms, spin-polarised): 9 s (588 k-points) and 11 s (560 k-points) on one H100 GPU.", "r²SCAN single point, 4 runs (spin-polarised, cell with vacuum): from 94 s (58 atoms, 49 k-points) to 5.6 min (87 atoms, 35 k-points) on 16 vCPUs, summing to 14 min.", "Together these used 13 vCPU-hours and 29 s of an H100.", "These runs were for 5 cuts of its faces together."]}}